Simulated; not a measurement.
{"material": "amorphous SiO₂/largely crystalline HfO₂ with an oxide layer of 75% P and 25% Al", "family": "dipole layers between amorphous silica and largely crystalline hafnia", "design": {"dopant": "P", "codopant": "Al", "share": 25}, "added_cations_1e14_per_cm2": {"Al": 1.81, "P": 5.44}, "method": "Learned potentials made this structure. NEP89 quenched the two films, and PET-MAD relaxed them, and then, with every mass set to 25 u, melted the middle of the stack at 5000 K, held it at 3200 K for 4.5 ps, cooled it to 1400 K in 9 ps and then to 100 K, and relaxed it. r²SCAN at 500 eV (PAW, Γ point, dipole correction) then relaxed it for up to 12 steps, towards 0.12 eV/Å. Atoms tagged 0 stayed where the potentials put them, and those tagged 2 moved as one body. The undoped stacks' and crystalline oxides' values were calculated beforehand in the DFT code, with the same PAW files. A threshold shift is the vacuum step of a blank, which is the same stack with a layer of HfO₂, less this stack's. In trials with P alone, no chain of bonds joined the silica to the hafnia in 3 of 16 cells. The shift of such a cell is that of two separate faces with the oxide between them, and not of a bonded gate stack.", "check_against_measurements": "This method missed its check: for six elements, differences between mean shifts were 0.32 V off, where 0.25 was allowed and predicting no change gives 0.44. That supports a large change's direction, and not its size. The other quantities are unchecked. Measured with Al alone, in other stacks: +40 mV for each 10¹⁴/cm² (Suarez-Segovia et al., IEEE Electron Device Letters), and +0.12 V for 0.56 nm of its oxide (Zheng et al., IEEE Transactions on Electron Devices, 2022). No measured shift was compared for P.", "limits": "There is no silicon channel, gate metal or fixed charge, and the layer was put at the interface by hand. The potentials have no explicit long-range electrostatics. PET-MAD's energies favour large dipoles more than r²SCAN's do, so it probably exaggerates differences between layers. The slab's free faces can set its gap. The melt's height is fixed by an assumed volume for each oxide, which the added thickness mostly repeats.", "note": "This is one small glass. Its step scatters from glass to glass by 0.6 to 1.2 V, depending on the layer, so only the mean of many is a prediction. A state's shares are as the DFT code divides it among the atoms, and another division would give other shares.", "zero_of_the_shifts": "The blank only adds HfO₂ to HfO₂, which should shift nothing, yet its vacuum step lies 0.26 ± 0.05 V from that of the stack with no layer, for an unknown cause. So the zero of these shifts is unsure by about that much, and those from the blank were mostly more negative than the measured ones.", "threshold_shift_of_all_cells_V": {"mean": -0.291, "standard_error": 0.093, "cells": 126, "mean_from_the_stack_with_no_layer": -0.027}, "r2SCAN": {"vacuum_step_hafnia_less_silica_eV": -0.233, "slab_gap_eV": 4.389, "highest_filled_state_shares": {"O": 0.96, "Si": 0.0, "Hf": 0.04, "P": 0.0, "Al": 0.0}, "lowest_empty_state_shares": {"O": 0.42, "Si": 0.01, "Hf": 0.57, "P": 0.0, "Al": 0.0}, "threshold_shift_V": -0.501, "largest_force_left_eV_per_angstrom": 0.115, "dopants": {"Al": {"effective_coordination_number": 4.34, "oxygen_bond_angstrom": 1.82, "share_of_its_oxygens_on_Si": 0.12, "share_of_its_oxygens_on_Hf": 0.5}, "P": {"effective_coordination_number": 3.87, "oxygen_bond_angstrom": 1.538, "share_of_its_oxygens_on_Si": 0.35, "share_of_its_oxygens_on_Hf": 0.39}}, "Si_O_Si_bridges": 43, "oxygens_on_one_Si": 10, "O_O_bonds": 0}, "structure_from_the_learned_potentials": {"cell_angstrom": [10.5, 10.5, 30.0], "elements": "O O Si O O O O O O O Si O O O Si Si O O Si Si O O Si Si O O Si O Si Si O Si Si Si Si Si O Si Si O Si O Si O O O O O Si O O O O O O Si O O O O O O O Si O O Si O O O O O O Hf Hf Hf O O O Hf O O O O O Hf O O O Hf Hf Hf O O O Hf O O O O O Hf O O O O O O O Hf O O O O Hf O Hf O O Hf Hf O O O Hf O O O O O Hf O Hf Hf Hf Hf O Hf O O O Hf O Hf O O O P P P P Al Al O O O O O O O O O P O O O O O O P", "tags": "10100010110100101111011010000011100011111111101011110000100000100001011122112221211122111112122221211212212122121111121221112222222111121112222111111111111111111111111111", "positions_angstrom": [[8.814, 8.738, 10.121], [10.096, 2.97, 6.135], [9.999, 9.725, 10.667], [10.276, 7.886, 8.258], [8.275, 9.634, 7.615], [0.673, 5.413, 7.377], [8.457, 5.413, 10.189], [6.567, 9.819, 5.47], [1.156, 6.404, 9.845], [9.232, 0.636, 10.655], [7.968, 6.648, 6.484], [4.834, 4.702, 13.036], [10.433, 0.871, 7.68], [6.603, 4.826, 8.476], [8.222, 6.668, 14.607], [10.237, 1.318, 6.125], [5.867, 4.404, 15.578], [9.573, 1.797, 12.94], [6.658, 1.486, 13.878], [1.501, 5.055, 10.65], [8.426, 7.992, 5.628], [3.853, 2.924, 11.191], [6.141, 4.547, 13.994], [3.906, 7.888, 8.034], [6.235, 4.216, 10.939], [9.047, 0.356, 5.5], [1.273, 0.52, 8.51], [5.052, 3.951, 6.654], [8.095, 9.594, 6.002], [8.754, 8.41, 8.567], [7.301, 5.636, 13.708], [4.578, 7.038, 10.686], [3.12, 2.735, 9.727], [2.573, 0.771, 5.971], [4.541, 2.48, 7.105], [5.128, 10.182, 6.135], [7.165, 0.947, 12.407], [8.498, 1.578, 11.684], [0.136, 8.369, 13.456], [9.463, 7.276, 13.741], [6.854, 5.393, 9.996], [2.164, 5.424, 12.115], [4.72, 4.278, 11.473], [2.263, 4.095, 9.58], [1.464, 7.651, 12.827], [2.347, 10.496, 7.406], [6.626, 3.052, 13.612], [4.578, 6.407, 7.885], [9.312, 4.038, 10.108], [0.144, 4.238, 10.993], [6.199, 6.83, 10.491], [8.407, 2.937, 10.867], [7.896, 7.128, 8.053], [5.435, 1.147, 6.817], [3.135, 2.264, 6.309], [9.962, 4.317, 7.097], [0.027, 1.488, 15.229], [4.354, 2.448, 8.712], [2.32, 7.533, 7.795], [6.473, 6.124, 6.127], [8.878, 5.3, 6.374], [1.109, 0.936, 5.29], [4.115, 8.184, 9.626], [0.96, 6.769, 8.27], [9.624, 3.639, 8.544], [4.681, 8.892, 7.02], [5.628, 5.337, 7.278], [2.01, 1.592, 9.475], [3.78, 10.468, 5.211], [10.267, 9.33, 12.192], [5.323, 0.896, 14.569], [0.762, 9.927, 9.655], [5.808, 5.692, 22.778], [7.063, 2.19, 24.36], [8.596, 4.034, 19.151], [5.71, 2.223, 20.556], [8.531, 5.694, 22.965], [5.809, 2.19, 22.778], [5.771, 0.441, 24.735], [3.31, 7.434, 19.463], [5.769, 7.446, 24.734], [5.146, 0.346, 21.038], [4.115, 0.848, 16.87], [4.152, 2.165, 19.321], [0.516, 3.942, 24.726], [9.648, 7.442, 23.253], [4.607, 7.522, 21.161], [9.792, 4.056, 21.088], [7.077, 3.971, 20.486], [5.958, 9.012, 20.561], [0.629, 2.262, 20.689], [7.065, 9.188, 24.36], [9.884, 7.389, 21.187], [3.284, 2.193, 22.974], [5.812, 9.187, 22.776], [9.646, 3.942, 23.252], [0.517, 0.441, 24.727], [7.162, 7.285, 20.584], [8.533, 9.191, 22.966], [2.041, 5.819, 19.003], [1.911, 7.515, 20.898], [4.395, 7.445, 23.264], [7.719, 9.775, 19.558], [8.213, 7.44, 24.783], [2.958, 3.942, 24.786], [4.349, 4.115, 17.466], [5.77, 3.944, 24.735], [1.849, 3.979, 20.818], [8.21, 3.942, 24.778], [1.808, 9.191, 24.36], [9.739, 2.405, 19.249], [0.516, 7.442, 24.727], [7.082, 1.618, 19.069], [4.595, 3.914, 21.119], [5.949, 5.656, 20.742], [2.875, 0.253, 14.819], [2.816, 0.77, 18.535], [0.559, 5.686, 22.77], [7.798, 7.605, 17.781], [1.809, 5.69, 24.358], [7.065, 5.692, 24.359], [9.585, 5.768, 19.15], [2.578, 9.283, 19.036], [6.755, 10.261, 17.319], [9.646, 0.443, 23.254], [3.281, 9.194, 22.974], [2.957, 0.443, 24.789], [3.282, 5.694, 22.972], [0.556, 2.19, 22.772], [8.212, 0.441, 24.781], [4.397, 0.443, 23.265], [1.968, 0.718, 20.45], [8.854, 7.759, 19.378], [0.929, 9.398, 20.633], [6.215, 8.249, 16.868], [4.398, 3.944, 23.263], [5.128, 8.515, 18.824], [3.213, 4.08, 19.277], [4.529, 5.725, 19.405], [0.558, 9.187, 22.772], [8.529, 2.191, 22.966], [1.81, 2.192, 24.358], [2.956, 7.442, 24.787], [0.667, 5.759, 20.629], [9.228, 3.525, 14.649], [10.07, 0.452, 21.202], [1.644, 2.552, 18.577], [4.247, 0.148, 15.524], [5.582, 4.894, 17.047], [7.684, 0.352, 18.368], [9.892, 4.454, 15.857], [1.218, 0.103, 15.477], [10.481, 1.847, 17.706], [0.803, 4.705, 15.628], [4.107, 5.484, 10.529], [5.327, 6.397, 16.924], [1.221, 0.568, 17.177], [9.017, 0.662, 17.701], [8.025, 1.298, 14.849], [6.841, 4.589, 17.896], [8.9, 5.653, 15.793], [3.094, 6.402, 14.329], [2.679, 6.687, 12.971], [9.571, 3.531, 17.096], [4.73, 9.23, 15.672], [10.362, 8.949, 19.083], [7.275, 7.788, 15.195], [0.455, 9.262, 14.733], [3.82, 7.416, 12.096], [9.354, 1.998, 14.441]]}, "structure_after_r2SCAN": {"cell_angstrom": [10.5, 10.5, 30.0], "elements": "O O Si O O O O O O O Si O O O Si Si O O Si Si O O Si Si O O Si O Si Si O Si Si Si Si Si O Si Si O Si O Si O O O O O Si O O O O O O Si O O O O O O O Si O O Si O O O O O O Hf Hf Hf O O O Hf O O O O O Hf O O O Hf Hf Hf O O O Hf O O O O O Hf O O O O O O O Hf O O O O Hf O Hf O O Hf Hf O O O Hf O O O O O Hf O Hf Hf Hf Hf O Hf O O O Hf O Hf O O O P P P P Al Al O O O O O O O O O P O O O O O O P", "tags": "10100010110100101111011010000011100011111111101011110000100000100001011122112221211122111112122221211212212122121111121221112222222111121112222111111111111111111111111111", "positions_angstrom": [[8.84, 8.739, 10.122], [10.096, 2.97, 6.135], [10.031, 9.746, 10.627], [10.276, 7.886, 8.258], [8.275, 9.634, 7.615], [0.673, 5.413, 7.377], [8.496, 5.45, 10.157], [6.567, 9.819, 5.47], [1.157, 6.412, 9.841], [9.283, 0.663, 10.496], [7.968, 6.648, 6.484], [4.943, 4.738, 13.032], [10.433, 0.871, 7.68], [6.603, 4.826, 8.476], [8.412, 6.684, 14.407], [10.237, 1.318, 6.125], [6.216, 4.536, 15.477], [9.638, 1.836, 12.758], [6.767, 1.495, 13.721], [1.521, 5.086, 10.673], [8.426, 7.992, 5.628], [3.892, 2.951, 11.193], [6.337, 4.584, 13.877], [3.906, 7.888, 8.034], [6.276, 4.24, 10.926], [9.047, 0.356, 5.5], [1.273, 0.52, 8.51], [5.052, 3.951, 6.654], [8.095, 9.594, 6.002], [8.754, 8.41, 8.567], [7.492, 5.655, 13.496], [4.641, 7.052, 10.664], [3.132, 2.746, 9.743], [2.573, 0.771, 5.971], [4.541, 2.48, 7.105], [5.128, 10.182, 6.135], [7.218, 0.946, 12.242], [8.542, 1.587, 11.536], [0.271, 8.443, 13.374], [9.654, 7.281, 13.545], [6.893, 5.41, 9.98], [2.212, 5.501, 12.106], [4.767, 4.303, 11.476], [2.287, 4.116, 9.61], [1.609, 7.802, 12.68], [2.347, 10.496, 7.406], [6.761, 3.067, 13.501], [4.578, 6.407, 7.885], [9.343, 4.072, 10.097], [0.163, 4.262, 11.002], [6.253, 6.857, 10.45], [8.403, 2.961, 10.77], [7.896, 7.128, 8.053], [5.435, 1.147, 6.817], [3.135, 2.264, 6.309], [9.962, 4.317, 7.097], [0.188, 1.457, 14.969], [4.354, 2.448, 8.712], [2.32, 7.533, 7.795], [6.473, 6.124, 6.127], [8.878, 5.3, 6.374], [1.109, 0.936, 5.29], [4.138, 8.191, 9.614], [0.96, 6.769, 8.27], [9.624, 3.639, 8.544], [4.681, 8.892, 7.02], [5.628, 5.337, 7.278], [2.01, 1.613, 9.462], [3.78, 10.468, 5.211], [10.323, 9.451, 12.167], [5.417, 0.917, 14.352], [0.809, 9.898, 9.626], [6.233, 5.936, 22.618], [7.488, 2.434, 24.199], [8.987, 4.268, 19.025], [6.08, 2.443, 20.377], [8.956, 5.938, 22.804], [6.234, 2.434, 22.617], [6.196, 0.685, 24.574], [3.693, 7.668, 19.299], [6.194, 7.69, 24.573], [5.548, 0.576, 20.875], [4.36, 0.96, 16.682], [4.489, 2.37, 19.178], [0.941, 4.186, 24.565], [10.073, 7.686, 23.092], [5.014, 7.761, 20.996], [10.191, 4.303, 20.915], [7.468, 4.201, 20.333], [6.35, 9.244, 20.398], [0.998, 2.474, 20.529], [7.49, 9.432, 24.199], [10.299, 7.66, 21.004], [3.709, 2.437, 22.813], [6.237, 9.431, 22.616], [10.071, 4.186, 23.091], [0.942, 0.685, 24.566], [7.562, 7.517, 20.393], [8.958, 9.435, 22.805], [2.426, 6.04, 18.858], [2.321, 7.743, 20.747], [4.82, 7.689, 23.103], [8.077, 10.002, 19.352], [8.638, 7.684, 24.622], [3.383, 4.186, 24.625], [4.701, 4.291, 17.353], [6.195, 4.188, 24.574], [2.234, 4.203, 20.677], [8.636, 4.186, 24.618], [2.233, 9.435, 24.199], [10.035, 2.593, 19.134], [0.941, 7.686, 24.566], [7.37, 1.821, 18.848], [4.993, 4.148, 20.95], [6.348, 5.896, 20.584], [3.032, 0.188, 14.727], [3.131, 1.0, 18.378], [0.984, 5.93, 22.609], [8.189, 7.804, 17.578], [2.234, 5.934, 24.198], [7.49, 5.936, 24.199], [9.981, 6.004, 18.989], [2.94, 9.504, 18.863], [7.078, 10.44, 17.114], [10.072, 0.687, 23.093], [3.706, 9.438, 22.813], [3.382, 0.687, 24.628], [3.707, 5.938, 22.812], [0.981, 2.434, 22.611], [8.638, 0.685, 24.62], [4.822, 0.687, 23.104], [2.342, 0.93, 20.303], [9.245, 7.977, 19.184], [1.298, 9.606, 20.468], [6.565, 8.402, 16.725], [4.823, 4.188, 23.102], [5.514, 8.72, 18.662], [3.611, 4.314, 19.178], [4.914, 5.951, 19.262], [0.983, 9.431, 22.611], [8.954, 2.435, 22.805], [2.235, 2.436, 24.197], [3.381, 7.686, 24.626], [1.067, 5.996, 20.469], [9.256, 3.456, 14.584], [10.454, 0.68, 21.037], [1.942, 2.745, 18.454], [4.424, 0.172, 15.384], [5.932, 5.068, 16.93], [7.992, 0.564, 18.159], [10.101, 4.472, 15.579], [1.374, 0.133, 15.394], [10.786, 2.047, 17.602], [0.958, 4.667, 15.106], [4.156, 5.502, 10.519], [5.658, 6.562, 16.79], [1.482, 0.781, 17.028], [9.314, 0.906, 17.485], [8.143, 1.223, 14.655], [7.199, 4.793, 17.77], [9.119, 5.678, 15.574], [3.109, 6.521, 14.314], [2.751, 6.776, 12.937], [9.957, 3.702, 16.942], [4.981, 9.289, 15.564], [10.729, 9.198, 18.899], [7.499, 7.828, 15.002], [0.593, 9.262, 14.697], [3.953, 7.431, 12.094], [9.464, 1.955, 14.276]]}, "run_times": ["melt and quench of 2 cells with the learned potential PET-MAD, 64 runs (170 atoms): 2,314 to 6,516 s each on 4 vCPUs (AMD EPYC, Intel Xeon).", "r²SCAN relaxation, 128 runs (170 atoms): 113 to 1,440 s each on 16 vCPUs (AMD EPYC, Intel Xeon).", "HSE06 single point, 3 runs (170 atoms): 576 to 967 s each on 16 vCPUs (AMD EPYC, Intel Xeon)."]}